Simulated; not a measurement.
{"step": "CH3NH* → CH3N* + H*", "face": "Co(0001)", "about": "Part of a network of reactions for the thermal atomic layer deposition of Co on itself. The slab was cut from the crystal at rev-vdW-DF2's lattice (a = 2.478, c = 4.003 Å), and is 6.0 Å thick, with its lowest 50% of atoms held. It's a magnet in rev-vdW-DF2, with up to 1.7 μB on an atom, and the learned potentials that proposed its structures take no spin. In rev-vdW-DF2's tests of this slab with Cl, CO and an adatom, a finer k-mesh than the energies' moved an energy of adsorption by up to 0.02 eV (1.2%), a wider cell (where the site was the same) by 0.01 eV (0.7%), and more held layers by 0.02 eV (0.9%), where the percentages are of those energies' mean size. r²SCAN+rVV10 makes the clean slab a stronger magnet than rev-vdW-DF2 does (1.80 μB an atom against 1.67), and can stand apart on it: counted from CH₄ and H₂, it puts a C atom 0.67 eV higher, against at most 0.13 on the pure metals without spin.", "method": "Plane-wave PAW DFT in our DFT code. rev-vdW-DF2 made the structures and vibrations, from starts that learned potentials proposed, and r²SCAN+rVV10, optB88-vdW and RPBE are single points on those structures. optB88-vdW is close kin to rev-vdW-DF2, so their agreement shows little, and RPBE has no dispersion, so it binds large fragments too weakly. A star marks what is adsorbed. Each fragment is alone in its cell on a clean face, where a film that grows is crowded and rough. Energies are electronic, with no zero-point energy unless they say so. The slab is Co64, with its lowest 32 atoms held, in a cell of 0.85 nm² by 22.5 Å, with a dipole correction. Its k-mesh is 2×2 shifted for structures and 3×3 shifted for energies, which are extrapolated from a Gaussian smearing of 0.2 eV. Each energy had a search for lower electronic states. rev-vdW-DF2's also tested for a magnet, and the other methods have spin only where it found one. Wavenumbers are with the slab held still, so by the reduced mass the stretch of a bond to one of its atoms is too low, by up to about half where that atom is much the lighter. Reactants and products are each at their lowest found, and apart, from runs that aren't among those timed here. Atoms count as bonded within 1.22 times the sum of their covalent radii plus 0.1 Å, and hollows of different stacking aren't told apart.", "search": "The learned potential PET-MAD began 18 scans and 40 guesses with the bonds half made, and refined the lowest, which it also tried at 24 other places. Another learned potential climbed from 32 copies of the lowest tops. DFT tried 4 of the lowest paths, and a lower one may exist. Moves between sites and conformers are taken to be faster than the step. One calculator jumped between all these structures, which is the likely cause of any warning on its trajectory's energy.", "known_errors": ["Against 15 barriers of small molecules on Ru, Rh, Ir and NiAl, derived from measurements (three are those of functionals that match molecular beams, one of them RPBE), the mean absolute error was 0.41 eV (46% of the mean size) in rev-vdW-DF2, 0.50 (55%) in r²SCAN+rVV10, 0.35 (39%) in optB88-vdW and 0.16 (18%) in RPBE. On average rev-vdW-DF2 put the 7 from the gas 0.56 eV (77%) too low, the 5 splittings on the surface 0.29 eV (31%) too low and the 3 recombinations 0.28 eV (22%) too high. In rev-vdW-DF2, 29 differences between them of over 0.2 eV (0.87 on average) were 58% off, and 86% had the right sign. So rev-vdW-DF2 missed our pass mark (0.2 eV and 25%, with differences under 50% off and 85% right in sign). RPBE met it. Trends between faces are barely tested. No measured case had a halogen, a precursor or a large ligand, or was on Mo or a silicide.", "A random 162 steps were searched again on PET-MAD alone, about three times as hard and from another seed. In rev-vdW-DF2 its top was over 0.1 eV lower (about 14% of a typical barrier) in 24, and that much higher in 11. Only 10 of the lower ones were converged saddles that lead to the products, and those were at most 0.5 eV lower.", "As a test of the program alone, VASP made r²SCAN+rVV10 single points on the same structures for 1099 steps of smaller fragments without spin. Its barriers differed from our DFT code's by a mean 0.004 eV (0.6% of their mean size), and by at most 0.03."], "outcome": "The top is a saddle that was converged on DFT's forces, with a negative curvature along its mode. DFT relaxations from its two sides gave the structures before and after it. Those could stop at 0.05 eV/Å, so either may be a shelf and no true minimum.", "top_above_the_reactants_eV": {"rev-vdW-DF2": 0.53, "r²SCAN+rVV10": 0.62, "optB88-vdW": 0.62, "RPBE": 0.63, "range": "0.10 eV, 17% of their mean size (0.09 eV without RPBE)"}, "reaction_energy_eV": {"rev-vdW-DF2": -0.68, "r²SCAN+rVV10": -0.46, "optB88-vdW": -0.63, "RPBE": -0.52, "range": "0.22 eV, 38% of their mean size (0.22 eV without RPBE)", "signs": "agree"}, "rates": {"about": "By transition-state theory, at kT/h over the highest in free energy of the top and the two sides, with no tunnelling, diffusion or count of equivalent paths. Where two fragments meet, a constant is per site, and is to be multiplied by both coverages. The adsorbate's atoms vibrate harmonically on a rigid slab, with imaginary modes and those under 50 cm⁻¹ raised to that, which understates the entropy of what is loosely bound.", "°C": [200, 300, 400], "forward": {"rev-vdW-DF2_zero_point_change_to_the_top_eV": -0.19, "rev-vdW-DF2_prefactor_over_the_top_at_300_°C_per_s": "1.0e+13", "log10_rate_constant_per_s": {"rev-vdW-DF2": [9.2, 10.0, 10.5], "r²SCAN+rVV10": [8.3, 9.2, 9.8], "optB88-vdW": [8.3, 9.2, 9.8], "RPBE": [8.3, 9.1, 9.8], "range": [0.9, 0.9, 0.7], "range_without_RPBE": [0.9, 0.8, 0.7]}}, "backward": {"rev-vdW-DF2_zero_point_change_to_the_top_eV": -0.06, "rev-vdW-DF2_prefactor_over_the_top_at_300_°C_per_s": "1.9e+13", "log10_rate_constant_per_s": {"rev-vdW-DF2": [0.9, 3.1, 4.7], "r²SCAN+rVV10": [2.3, 4.3, 5.7], "optB88-vdW": [0.6, 2.9, 4.5], "RPBE": [1.7, 3.8, 5.3], "range": [1.7, 1.4, 1.2], "range_without_RPBE": [1.7, 1.4, 1.2]}}}, "in_rev-vdW-DF2": {"apart": {"CH3NH*": "N to 2 Co", "CH3N*": "N to 3 Co", "H*": "H to 3 Co"}, "along_the_path": {"before": {"eV_against_the_top_on_the_structures_mesh": -0.52, "parting_N5–H6_Å": 1.03, "bonded": "N to 2 Co"}, "top": {"eV_against_the_top_on_the_structures_mesh": 0.0, "parting_N5–H6_Å": 1.32, "bonded": "N to 3 Co; H to 2 Co"}, "after": {"eV_against_the_top_on_the_structures_mesh": -1.11, "parting_N5–H6_Å": 2.62, "bonded": "N to 3 Co; H to 3 Co"}}, "at_the_top": {"bonds_to_the_slab_Å": {"N5–Co(s)": [1.92, 1.95, 1.96], "H6–Co(s)": [1.77, 1.81]}, "own_bonds_Å": {"C1–H2": 1.1, "C1–H3": 1.1, "C1–H4": 1.1, "C1–N5": 1.47, "N5–H6": 1.32}, "bader_charge_e": -0.55, "bader_charges_e": {"C1": 0.33, "H2": 0.02, "H3": 0.03, "H4": 0.03, "N5": -1.04, "H6": 0.08}, "work_function_eV": {"clean": 5.21, "with_it": 4.61}, "d_band_centre_of_the_bonded_atoms_when_clean_eV": -1.39, "moment_of_the_cell_μB": {"clean": 106.89, "with_it": 105.86}, "largest_move_of_a_slab_atom_Å": 0.1, "wavenumbers_cm-1": "941i 79 125 157 334 353 471 529 1021 1075 1081 1298 1389 1421 1430 2925 2994 3002", "structure_Å": "C1 0.00 0.00 2.78; H2 -0.93 0.30 3.29; H3 0.23 -1.04 3.06; H4 0.82 0.65 3.12; N5 -0.15 0.09 1.32; H6 -1.26 0.78 1.13; Co(s) -1.42 -0.68 0.07; Co(s) 1.12 -0.62 0.07; Co(s) -0.10 1.60 0.07"}}, "run_times": ["a search for a fragment's poses with the learned potential PET-MAD (70 atoms): 152 s on 16 vCPUs (AMD EPYC).", "a search for a step's saddles with the learned potential PET-MAD (70 atoms): 1,300 s on 16 vCPUs (Intel Xeon).", "rev-vdW-DF2 search for a saddle and its ends in our DFT code, with the learned potential PET-MAD choosing the steps, 2 runs (70 atoms): 691 to 1,779 s each on 16 vCPUs (AMD EPYC, Intel Xeon).", "rev-vdW-DF2 relaxation of a slab in our DFT code (64 atoms): 82 s on 16 vCPUs (Intel Xeon).", "rev-vdW-DF2 single point on a slab in our DFT code, with a search for lower electronic states, 3 runs (64 to 70 atoms): 138 to 294 s each on 16 vCPUs (AMD EPYC, Intel Xeon).", "r²SCAN+rVV10 single point on a slab in our DFT code, with a search for lower electronic states, 2 runs (64 to 70 atoms): 241 to 774 s each on 16 vCPUs (AMD EPYC, Intel Xeon).", "optB88-vdW single point on a slab in our DFT code, with a search for lower electronic states, 2 runs (64 to 70 atoms): 227 to 277 s each on 16 vCPUs (Intel Xeon).", "RPBE single point on a slab in our DFT code, with a search for lower electronic states, 2 runs (64 to 70 atoms): 124 to 135 s each on 16 vCPUs (AMD EPYC).", "searches for saddles and their ends with a learned potential, and not DFT (70 atoms): 21 s on one shared H100.", "rev-vdW-DF2 force constants of an adsorbate by finite differences in our DFT code (70 atoms): 924 s on 16 vCPUs (Intel Xeon)."]}